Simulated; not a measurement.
{"formula": "Li2Fe(CO3)2", "space_group": "P2_1/c", "property": "band gap", "method": {"name": "HSE06, without phonons or spin–orbit coupling", "program": "dft", "known_error": "In our tests on 44 magnetic insulators of 3d metals, HSE06 missed the measured gap, mostly an edge of absorption, by 0.7 eV on average, and was usually too wide."}, "notes": ["Excitations within a partly filled d shell can absorb light far below this gap.", "Coordinates of k are in the reciprocal axes of the conventional cell.", "The remaining notes are on the crystal's structure and ground state.", "r²SCAN+U can choose the wrong magnetic order, or give one to a crystal that really has none."], "values": {"band_gap_eV": 4.25, "gap_type": "indirect, but nearly direct", "valence_top_at": "zone-boundary point k = (0, 0.5, 0.5)", "conduction_bottom_at": "zone-boundary point k = (0.5, 0, 0)", "least_direct_gap_eV": 4.27, "least_direct_gap_at": "zone-boundary point k = (0, 0.5, 0)", "sizes_of_the_largest_moments_within_atomic_spheres_μB": {"Fe": 3.45}}, "structure": {"cell": {"a": 5.179, "b": 7.484, "c": 7.904, "beta": 111.93}, "sites": [["Li", "4e", 0.435, 0.1415, 0.8473], ["Fe", "2a", 0, 0, 0], ["C", "4e", 0.1315, 0.713, 0.2856], ["O", "4e", 0.1143, 0.218, 0.2135], ["O", "4e", 0.2194, 0.6778, 0.6946], ["O", "4e", 0.2995, 0.592, 0.3845]], "relaxed_in": "r²SCAN+U (U = 2.5 eV on Fe)", "starting_structure": "a calculated one from the Alexandria database"}, "ground_state": {"method": "r²SCAN+U", "program": "dft", "energy_above_hull_meV_per_atom": 53, "band_gap_eV": 3.55, "magnetic_order": "antiferromagnetic"}, "run_times": {"this_property": ["HSE06 single point with band energies (22 atoms, 20 k-points, bands at 6 k-points, spin-polarised): 88 s on 16 vCPUs (Intel Xeon)."]}}